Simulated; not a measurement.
{"property": "core-level binding energies and their shifts (XPS)", "surface": "bare CoSi₂(111), ending in a Si–Co–Si trilayer", "species": "MeOH (methanol), adsorbed whole. Its O is bonded to 1 Si of the surface.", "structure_from": "r²SCAN+rVV10 in our DFT code relaxed it, after a search with a learned potential. It's the lowest structure found in which the adsorbate stays whole, and its reactions, which may lead lower, weren't searched for. In that functional it lies at -0.79 eV from the clean slab and the free adsorbate.", "series": ["Core levels after adsorption of water and the alcohols, ROH, on bare CoSi₂(111), ending in a Si–Co–Si trilayer, changing the group R", "Core levels after adsorption of MeOH on bare silicides and aluminides, changing the compound"], "slab": "The slab was cut from the bulk crystal, with 3 Si–Co–Si trilayers. The lowest is held at the bulk's places. Here its cell has 54 Si, 27 Co, C, O and 4 H in all, on 1.10 nm², which makes 0.91 of the added species per nm².", "definition": "A binding energy is the energy that takes one electron out of that atom's core shell, with the other electrons relaxed and the nuclei held, as in the main line of an X-ray photoelectron spectrum (XPS). It counts from the Fermi level. For a shift from a gas, the clean face's work function is added. A shift is this line less the other, so that a positive one is a higher binding energy. Its initial-state part is the change in the depth of the shell's Kohn–Sham level without a hole, and its final-state part is the rest, which is negative where the hole is better screened. Satellites, multiplets and vibrations are left out.", "method": "Plane-wave PAW DFT in VASP 6.6.1, in r²SCAN, RPBE and PBEsol, all on that one structure, with a cutoff of 450 eV, real-space projectors, Gaussian smearing of 0.15 eV, a shifted 3×3 mesh, and the Coulomb kernel cut off across the vacuum. The PAW files are Si_GW, Co, C, O and H. Each energy is the difference of two self-consistent total energies, with and without the hole (ΔSCF). The hole is spherical and has no spin, and the rest of the core is frozen. The runs have no spin. The electron goes to the Fermi level. Our own classical correction, for a charge and its mirror image with the calculated dipole, takes out the repulsion of the hole's periodic images. Charges are Bader's, from critic2, and count the hole's own. They're only a rough guide to a shift, since a hole makes its atom's basin swell, and the border between two atoms of one element moves easily. So a species' gain of Bader electrons overstates what the hole draws from the slab, most of all where its atom is bonded to the surface. A bond here is a distance within about 0.4 Å of the sum of two covalent radii.", "scale": "The calculation gives only differences, so each functional is made to match one measured line of each element, which no shift depends on: O 1s at 539.9 eV in H2O gas (as given by Ozaki et al., 2016); C 1s at 290.84 eV in CH4 gas (as given by Wang and Chong, 2025); Si 2p3/2 at 107.1 eV in SiH4 gas (our estimate from the 107.3 eV that Ozaki et al., 2016 give for Si 2p, which we take for the doublet's centre); Co 2p3/2 at 778.06 eV from the Fermi level in CoTe₂ (as given by Shelke et al., 2025).", "known_errors": "Our lab check was on faces of metals, clean and with atoms or small molecules. r²SCAN missed 19 measured shifts of the substrate's own top atoms by 0.07 eV on average, or 20% of their mean size (RPBE by 0.06 eV and PBEsol by 0.06 eV), and by 0.1 at most, and had the right sign in 15 of the 15 of 0.2 eV or more. It missed 34 binding energies by 0.20 eV on average, or 0.05% (RPBE by 0.26 eV and PBEsol by 0.27 eV), and by 0.7 at most. In a change of those from one species or surface to another it missed by 0.29 eV, or 23% of the changes' mean size. That met our own marks. It had no case like this one, with such a species on this sort of substrate, so these values' errors may be larger. The scale of Co is set in a metallic crystal, and carries over to other materials less well. On such scales r²SCAN's binding energies of gases were off from measurements by -0.1 to +0.1 eV for Sn, -1.2 to -0.3 eV for Ti, -1.1 to -0.3 eV for Cr, +0.3 to +0.4 eV for Fe and +0.2 to +0.9 eV for Co (at most 0.3%), and no other element was tested. A distance between such a line and another element's has that error too, and shifts between like compounds should be surer. On the molecules by which we chose the PAW files, r²SCAN's shifts differed on average from those of all-electron PySCF, whose whole core relaxes, by 0.03 eV for O (2%; 8 molecules; 0.05 eV in the final-state part alone), 0.05 eV for C (1%; 10 molecules; 0.03 eV in the final-state part alone), 0.18 eV for Si (7%; 6 molecules; 0.11 eV in the final-state part alone) and 0.04 eV for Co (5%; 2 molecules; 0.17 eV in the final-state part alone). In tests on Al, Cu or Ru, a line moved by 0.02 eV on average and 0.07 at most with the holes twice as far apart, at the same coverage (6 holes, in PBEsol); by 0.01 eV on average and 0.02 at most with a finer k-mesh (6 holes, in PBEsol); by 0.04 eV on average and 0.14 at most with a cutoff of 600 eV and exact projectors (6 holes, in r²SCAN). At the top of a tall species the holes' distance moved one by 0.11 eV. No thicker slab of a metal was tested. No shift of a surface species from a free molecule was checked against measurements, and such a one also has the error of the face's vacuum level. The lines are for this coverage, and include the field of the species in the other cells. In three PBEsol tests outside metals, a quarter of the coverage moved a line by 0.14 to 0.37 eV, or 14 to 27% of the species' change to the vacuum level. A line also depends on its structure: bonds 0.02 Å shorter moved one molecule's Hf 4f by 0.22 eV.", "substrate": {"about": "Its own lines are of a hole in a supercell of 81 atoms of the bulk crystal, at the slab's calculated lattice. The scales' crystals have lattices of their own, so even a pure metal's line can differ a little from the one that sets its scale.", "binding_energy_eV": {"Co 2p3/2": {"r²SCAN": 778.54, "RPBE": 778.61, "PBEsol": 778.59}, "Si 2p3/2": {"r²SCAN": 99.39, "RPBE": 99.5, "PBEsol": 99.58}}, "clean_face's_work_function_eV": {"r²SCAN": 5.29, "RPBE": 5.06, "PBEsol": 5.2}, "work_function_with_the_species_in_r²SCAN_eV": 4.23}, "lines": [{"line": "O 1s", "atom": "O1", "which_is": "O in MeOH, bonded to H and C, and to Si of the surface", "atoms_like_it_with_itself": 1, "bond_lengths_ang": {"H": [0.97], "C": [1.46], "surface Si": [1.91]}, "height_over_the_clean_face's_outermost_heavy_atom_ang": 1.8, "binding_energy_eV": {"r²SCAN": 534.23, "RPBE": 534.16, "PBEsol": 534.2}, "shifts": [{"from": "free MeOH's O bonded to H and C", "eV": {"r²SCAN": 0.42, "RPBE": 0.13, "PBEsol": 0.22}, "initial-state_part_in_r²SCAN_eV": 3.89, "final-state_part_in_r²SCAN_eV": -3.47}], "in_r²SCAN": {"bader_charge_without_and_with_the_hole_e": [-1.33, -0.91], "species'_gain_of_bader_electrons_with_the_hole": 0.45, "correction_for_the_hole's_images_already_included_eV": -0.02}}, {"line": "C 1s", "atom": "C2", "which_is": "C in MeOH, bonded to 3 H and O", "atoms_like_it_with_itself": 1, "bond_lengths_ang": {"H": [1.09, 1.09, 1.09], "O": [1.46]}, "height_over_the_clean_face's_outermost_heavy_atom_ang": 2.7, "binding_energy_eV": {"r²SCAN": 286.76, "RPBE": 286.67, "PBEsol": 286.61}, "shifts": [{"from": "free MeOH's C bonded to 3 H and O", "eV": {"r²SCAN": -0.46, "RPBE": -0.71, "PBEsol": -0.67}, "initial-state_part_in_r²SCAN_eV": 2.22, "final-state_part_in_r²SCAN_eV": -2.68}], "in_r²SCAN": {"bader_charge_without_and_with_the_hole_e": [0.34, -0.71], "species'_gain_of_bader_electrons_with_the_hole": 0.49, "correction_for_the_hole's_images_already_included_eV": -0.06}}, {"line": "Si 2p3/2", "atom": "Si3", "which_is": "surface Si bonded to 3 Co and 3 Si, and to O of the species", "atoms_like_it_with_itself": 1, "bond_lengths_ang": {"Co": [2.26, 2.27, 2.27], "Si": [2.55, 2.56, 2.59], "species O": [1.91]}, "height_over_the_clean_face's_outermost_heavy_atom_ang": -0.1, "binding_energy_eV": {"r²SCAN": 99.61, "RPBE": 99.68, "PBEsol": 99.76}, "shifts": [{"from": "the substrate's own line", "eV": {"r²SCAN": 0.22, "RPBE": 0.19, "PBEsol": 0.19}, "initial-state_part_in_r²SCAN_eV": 0.28, "final-state_part_in_r²SCAN_eV": -0.06}], "in_r²SCAN": {"bader_charge_without_and_with_the_hole_e": [0.86, 0.01], "correction_for_the_hole's_images_already_included_eV": 0.0}}], "agreement_of_the_functionals": {"shifts_whose_sign_they_agree_on": 3, "shifts_whose_sign_they_disagree_on": 0, "their_mean_span": "0.19 eV, or 53% of the shifts' mean size"}, "clean_face's_top_atoms'_binding_energies_in_r²SCAN_eV": ["Si bonded to 3 Co and 3 Si, 0.0 Å deep: 98.54", "Si bonded to 4 Co and 3 Si, 1.4 Å deep: 99.23", "Si bonded to 4 Co, 2.9 Å deep: 99.33"], "structure": {"about": "In Å, with z along the outward normal. The atoms with lines are numbered, and the rest of the species and the slab's nearest atoms follow.", "cell_ang": [[11.259, 0.0, 0.0], [-5.629, 9.75, 0.0], [0.0, 0.0, 22.0]], "atoms": ["O1 0.00 0.00 0.00", "C2 1.11 -0.18 0.93", "Si3 0.22 -0.18 -1.89", "H 1.58 -1.12 0.64", "H 1.82 0.64 0.82", "H 0.70 -0.25 1.93", "H -0.49 0.83 0.15", "Co 0.24 -2.35 -2.51", "Co -1.66 0.91 -2.54", "Co 2.11 0.90 -2.52", "Si -1.66 -1.28 -3.22", "Si 0.23 2.00 -3.23", "Si 2.14 -1.28 -3.22", "Si -1.66 3.05 -1.80", "Si 2.10 -3.43 -1.79", "Si 3.98 -0.17 -1.81", "Si 2.11 3.05 -1.80"]}, "run_times": ["the ground state of a slab in VASP, in PBEsol and then RPBE and then r²SCAN (87 atoms): 1,173 s on 16 vCPUs (AMD EPYC).", "a core hole of a slab in VASP, in PBEsol and then RPBE and then r²SCAN, 3 runs (87 atoms): 1,197 to 2,050 s each on 16 vCPUs (AMD EPYC, Intel Xeon)."]}